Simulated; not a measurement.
{"formula": "ScHf2NbC4", "space_group": "P2/m", "property": "relaxed structure and formation energy", "method": {"name": "r²SCAN", "program": "dft", "known_error": "On alloys and other crystals with few anions or none in our tests, it missed measured formation enthalpies by 0.05 eV per atom and volumes by 1.5% on average. Its competing phases and elements may have used one too. Put on one zero, their energies agreed within 0.13 meV per atom in nine of ten, but about one magnetic run in fifty ended in another state."}, "notes": ["A learned potential took the relaxation's first steps, and DFT finished it. No distortion of lower symmetry was looked for, except any that an order of spins or orbitals brings, so the crystal may be unstable against one.", "The values with spin–orbit coupling rest on a further run, with no atom moved. All the others leave it out.", "The hull is built from a list of measured and predicted phases of these elements, in the same method. Most of those were relaxed by a learned potential and then loosely by DFT, which in a few left the potential's cell as it was.", "In our tests the cohesive energies of 22 transition metals missed by 0.4 eV per atom on average, and a compound carries its elements' errors in proportion.", "The states at the Fermi level are averaged over about 0.1 eV.", "A label such as Hf1 counts that element's sites, in the structure's order.", "Our list of phases has no other structure of this formula, so none was compared."], "structure": {"cell": {"a": 5.608, "b": 3.248, "c": 5.63, "beta": 109.22}, "sites": [["Sc", "1a", 0, 0, 0], ["Hf", "1e", 0.5, 0.5, 0], ["Hf", "1g", 0.5, 0, 0.5], ["Nb", "1f", 0, 0.5, 0.5], ["C", "2m", 0.2455, 0, 0.7436], ["C", "2n", 0.2497, 0.5, 0.2577]], "relaxed_in": "r²SCAN", "before_relaxation": {"source": "a calculated one from the Alexandria database", "space_group": "P2/m", "cell": {"a": 5.622, "b": 3.258, "c": 5.645, "beta": 109.25}, "sites": [["Sc", "1a", 0, 0, 0], ["Hf", "1e", 0.5, 0.5, 0], ["Hf", "1g", 0.5, 0, 0.5], ["Nb", "1f", 0, 0.5, 0.5], ["C", "2m", 0.2459, 0, 0.7445], ["C", "2n", 0.2501, 0.5, 0.2569]]}}, "values": {"formation_energy_eV_per_atom": -0.898, "energy_above_hull_meV_per_atom": 19, "cohesive_energy_eV_per_atom": 7.6, "band_gap_eV": 0.0, "states_at_fermi_level_per_eV_per_atom": 0.13, "unenhanced_sommerfeld_coefficient_mJ_per_K2_per_mol_of_atoms": 0.32, "density_g_per_cm3": 9.31, "volume_Å3_per_atom": 12.11, "magnetic_order": "none", "formation_energy_with_spin_orbit_eV_per_atom": -0.898, "band_gap_with_spin_orbit_eV": 0.0, "states_at_fermi_level_with_spin_orbit_per_eV_per_atom": 0.14, "dimensions_of_bonding": 3, "is_polar": false, "nearest_neighbours_Å": {"Nb–C": 2.25, "Hf–C": 2.28, "Sc–C": 2.3}, "neighbours": {"Sc": "6 C (2 at 2.30 and 4 at 2.32 Å), 6 Hf (4 at 3.24 and 2 at 3.25 Å), 2 Sc at 3.25 Å and 4 Nb at 3.25 Å [ScC₆ octahedron]", "Hf1": "6 C (4 at 2.32 and 2 at 2.33 Å), 4 Sc at 3.24 Å, 6 Hf at 3.25 Å and 2 Nb at 3.25 Å [HfC₆ octahedron]", "Hf2": "6 C at 2.28 Å, 4 Nb at 3.24 Å, 6 Hf at 3.25 Å and 2 Sc at 3.25 Å [HfC₆ octahedron]", "Nb": "6 C (2 at 2.25 and 4 at 2.27 Å), 6 Hf (4 at 3.24 and 2 at 3.25 Å), 2 Nb at 3.25 Å and 4 Sc at 3.25 Å [NbC₆ octahedron]", "C1": "2 Nb at 2.27 Å, 3 Hf (1 at 2.28 and 2 at 2.32 Å) and 1 Sc at 2.30 Å", "C2": "1 Nb at 2.25 Å, 3 Hf (2 at 2.28 and 1 at 2.33 Å) and 2 Sc at 2.32 Å"}, "lowest_mixture_of_other_formulas": [{"formula": "HfC", "space_group": "Fm-3m", "share_of_atoms": 0.5, "formation_energy_eV_per_atom": -1.086, "structure_is_from": "the Materials Project"}, {"formula": "ScNbC2", "space_group": "R-3m", "share_of_atoms": 0.5, "formation_energy_eV_per_atom": -0.748, "structure_is_from": "OQMD"}], "energy_above_that_mixture_meV_per_atom": 19}, "notes_on_the_results": {"notes": ["Through its 6 C, Sc shares edges with 2 Sc, 6 Hf and 4 Nb, and corners with 6 Hf. Through its 6 C, Hf1 shares edges with 4 Sc, 6 Hf and 2 Nb, and corners with 6 Nb. Through its 6 C, Hf2 shares edges with 2 Sc, 6 Hf and 4 Nb, and corners with 6 Sc. Through its 6 C, Nb shares edges with 4 Sc, 6 Hf and 2 Nb, and corners with 6 Hf.", "The formation energy is relative to hcp Sc (ferromagnetic in r²SCAN, unlike the real metal; the moments lower that metal by about 40 meV per Sc atom), hcp Hf, bcc Nb and graphite.", "No lower state came from starting with parallel spins.", "Its electrons could fill whole bands, but these overlap the next by at least 1.53 eV."]}, "run_times": {"relaxation_and_ground_state": ["The learned potential PET-MAD, first guess at the structure, which DFT may not use (8 atoms): 10 s on 4 vCPUs (Intel Xeon).", "r²SCAN single point, 4 runs (8 atoms): from 11 s (96 k-points, spin-polarised) to 20 s (336 k-points, spin-polarised, light settings) on 4 vCPUs (AMD EPYC), summing to 63 s.", "r²SCAN single point (8 atoms, 960 k-points): 10 s on 16 vCPUs (AMD EPYC).", "r²SCAN relaxation, 2 runs (8 atoms): 16 s (384 k-points, 5 steps) and 16 s (960 k-points, 4 steps) on 16 vCPUs (AMD EPYC).", "r²SCAN single point with band energies (8 atoms, 432 k-points, bands at 562 k-points): 12 s on 16 vCPUs (AMD EPYC).", "r²SCAN single point with density of states (8 atoms, 225 k-points, 1,800-point k-mesh for the density of states): 10 s on 16 vCPUs (AMD EPYC).", "r²SCAN+SOC single point with density of states (8 atoms, 225 k-points, 1,800-point k-mesh for the density of states): 37 s on 16 vCPUs (AMD EPYC).", "Together these used 32 vCPU-minutes."]}}